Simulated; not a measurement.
{"formula": "PdPt5", "space_group": "Cmmm", "property": "plasma frequency and Fermi velocity", "method": {"name": "r²SCAN", "program": "The DFT code and BoltzTraP2 26.3.1", "known_error": "In our tests on 28 metals, its plasma frequencies missed the measured ones by 13% in the median and were mostly too high, most of all in the magnets Fe and FeSn, at 1.7 and 2.6 times the measured."}, "notes": ["BoltzTraP2 interpolated the bands from 6720 irreducible k-points. The sums over the Fermi surface are at 300 K, without spin–orbit coupling. The plasma frequency is Drude's, unscreened. All electrons are taken to have one mean free path λ, which isn't calculated. Correlations that make electrons heavier are left out."], "structure": {"cell": {"a": 4.76, "b": 14.283, "c": 2.72}, "sites": [["Pd", "2a", 0, 0, 0], ["Pt", "2c", 0.5, 0, 0.5], ["Pt", "4i", 0, 0.3359, 0], ["Pt", "4j", 0, 0.1678, 0.5]], "relaxed_in": "r²SCAN", "starting_structure": "a calculated one from the Alexandria database"}, "values": {"plasma_frequency_eV": 8.24, "rms_fermi_velocity_1e5_m_per_s": 5.98, "resistivity_times_mean_free_path_1e-16_ohm_m2": 4.76, "lowest_plasma_frequency_eV": 7.44, "highest_plasma_frequency_eV": 8.9, "resistivity_times_mean_free_path_along_best_axis_1e-16_ohm_m2": 3.94, "resistivity_times_mean_free_path_along_worst_axis_1e-16_ohm_m2": 5.91}, "ground_state": {"method": "r²SCAN", "program": "dft", "energy_above_hull_meV_per_atom": 16, "magnetic_order": "none"}, "notes_on_the_results": {"notes": ["The plasma frequency is 8.90 eV along c, 8.30 along a and 7.44 along b, with a root mean square of 8.24. On their own k-mesh, these sums have 1.12 states per eV and atom at the Fermi level.", "The resistivity times λ is 3.94 × 10⁻¹⁶ Ω m² along c, 4.83 along a and 5.91 along b, with a harmonic mean of 4.76."]}, "run_times": {"this_property": ["r²SCAN single point with band energies, 5 runs (6 atoms, 448 k-points): from 18 s to 57 s (both of those: bands at 320 k-points) on 4 vCPUs, summing to 2.5 min.", "r²SCAN single point with band energies, 11 runs (6 atoms, 448 k-points): from 9 s (bands at 375 k-points) to 20 s (bands at 946 k-points) on 16 vCPUs, summing to 2.5 min.", "BoltzTraP2, band interpolation and Boltzmann transport, 4 runs (6 atoms, 13 bands): from 31 s (154 irreducible k-points) to 74 s (2,450 irreducible k-points) on 4 vCPUs (AMD EPYC), summing to 3.0 min.", "BoltzTraP2, band interpolation and Boltzmann transport (6 atoms, 13 bands, 6,720 irreducible k-points): 3.0 min on 32 vCPUs (AMD EPYC).", "Together these used 2.6 vCPU-hours."]}}